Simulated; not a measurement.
{"what": "Modifying a surface, as before an etch: added N, on bare Si(111), with adatoms and rest atoms (2×2)", "coverage": "4 N atoms in the cell, which is 2.6 per nm², or 1/3 for each (1×1) cell of the unreconstructed face", "series": "The coverage changes, through 2, 4, 6, 12, 18 and 24 in the cell.", "method": "Plane-wave PAW DFT in our DFT code, with a smooth cutoff centred on 570 eV, a Γ-centred 3×3 mesh, a dipole correction, and Gaussian smearing of 0.02 eV, extrapolated to zero. Slabs and gases were relaxed in r²SCAN+rVV10. RPBE, rev-vdW-DF2 and HSE06 are single points on the r²SCAN+rVV10 structures and lattice, and of those only rev-vdW-DF2 has dispersion. The cell keeps the untreated lattice, so a modified layer can be strained. Energies have no zero-point, thermal or spin–orbit terms, and none is a barrier. Each slab's energy had a search for lower electronic states, spin-polarised ones included (a lighter one in HSE06). Each gas is the lowest of a few shapes, in each functional's own lowest spin, which needn't be the measured ground state.", "starting_surface": "H₁₂Si₇₅, over 153.5 Å². The slab was cut from the bulk crystal, with 3 bilayers, adatoms on T4 sites and an H-capped back. The lowest bilayer and its H are held. The (2×2) pattern is a model of the real face's larger 7×7 reconstruction.", "search": "Basin hopping with short anneals, on the learned potentials PET-MAD-XS and PET-MAD-S (1.6), which have no spin, tried 3,773 structures, with the added atoms on the surface, in its bonds and beneath it. From the lowest, 200 more were tried on another learned potential. The surface's own atoms could move, but none was added or lost. A structure didn't count if a molecule had come off, if two like added atoms had bonded, if one lay among the held atoms, or if it stood over 6 Å above the starting top. DFT calculated 20 of them and relaxed 17, with PET-MAD-S choosing the optimiser's steps. The lowest in this cell needn't be the real surface's form, nor one that it can reach.", "known_errors": "This kind's check against measurements passed for structures, and missed for energies and levels. In r²SCAN+rVV10, 25 bond lengths of adatoms on metals, Si and Ge were off by a mean 1.3% (0.03 Å), and the commonest site was right in all 30 layers, though for I on Ni(100) the lowest structure was a rebuilt one, and not the measured overlayer. It overbound H, O, Cl and I on metals by a mean 12% of the bond to the free atom (0.41 eV in 14 cases, against a mark of 8%), and by 28% in the four with a halogen. On those 14, rev-vdW-DF2 erred by 12% and RPBE by 5%. They take the lowest calculated coverage, which can be below the measured one. In r²SCAN+rVV10, eight changes of a work function, ionisation energy or electron affinity were off by a mean 38% (0.51 eV, against a mark of 25%), and 11 of 12 measured signs were right. The largest error was 87% (2.6 eV), for O on diamond, where the search found a rebuilt layer that the real surface needn't have. No binding energy was checked on a semiconductor. Against nine measured enthalpies of reactions among main-group gases, the bare electronic energies were off by a mean 2% (0.16 eV) in r²SCAN+rVV10, 8% in RPBE, 5% in rev-vdW-DF2 and 2% in HSE06. Against four of tungsten's fluorides, which also lack spin–orbit coupling, r²SCAN+rVV10 overbound by a mean 7% (0.9 eV). Removal energies haven't been checked against measurements, and aren't etch rates. They can jump by several eV between coverages, with how well the hole heals. Of about 1,600 whose remaining atoms another calculation also reached, a fifth were over 10% lower with the rest in its lowest known form. RPBE's removal energies can be far below the others'. In one test each on Si, TiN and HfO₂, relaxing the slabs in RPBE at its own volume raised them by 1, 5 and 19% (up to 0.65 eV), which closed under a fifth of that difference. A second search, twice as hard and from another seed, ended over 0.05 eV a cell above or below the first in 3 of 78 plain overlayers, and in 33 of 76 rebuilt layers. Those 33 differed by a median 3% of the mean reaction energy (0.04 eV), and four by over 10%. On the same structures and one k-point, VASP differed from our DFT code by a mean 0.7% in both 173 reaction energies (0.01 eV) and 100 removal energies (0.03 eV). Lower structures can still have been missed. A rebuilt layer's shift of levels depends on the structure that its search ended in, which all the methods share. In 76 such layers a second search moved it by a mean 22% (0.24 eV) in r²SCAN+rVV10, and by up to 2 eV, with a change of sign. It moved 78 plain overlayers' shifts by a mean 4%, and seven of those by 0.05 to 0.5 eV.", "lowest_structure_in_r²SCAN+rVV10": "Back bonds broken in the cell: 8. Added atoms that lie beneath a neighbour: 2. Atoms other than H, N, O, S and halogens that lie over 1.2 Å from the starting places that they best match: 1 Si (up to 2.6 Å). New bonds among the surface's own atoms: 1 Si–Si.", "reaction_energies_eV (negative is downhill)": [{"reaction": "1/2 N₂(g) → N(surface)", "mean_from_the_starting_surface": {"r²SCAN+rVV10": -1.24, "RPBE": -0.66, "rev-vdW-DF2": -1.09, "HSE06": -1.08}, "methods_on_its_sign": "they agree", "mean_from_2_to_4_in_the_cell": {"r²SCAN+rVV10": -1.49, "RPBE": -0.91, "rev-vdW-DF2": -1.3, "HSE06": -1.35}}, {"reaction": "N(g) → N(surface)", "mean_from_the_starting_surface": {"r²SCAN+rVV10": -6.04, "RPBE": -5.72, "rev-vdW-DF2": -6.24, "HSE06": -5.99}, "methods_on_its_sign": "they agree"}, {"reaction": "NH₃(g) → N(surface) + 3/2 H₂(g)", "mean_from_the_starting_surface": {"r²SCAN+rVV10": -0.25, "RPBE": 0.15, "rev-vdW-DF2": -0.25, "HSE06": 0.03}, "methods_on_its_sign": "they disagree, though the two with dispersion agree"}], "taking_off_an_atom": {"about": "The energy to take one atom of the surface into the gas, alone or with ligands from within 5 Å. PET-MAD-S ranked up to 12 unlike atoms that have enough within that reach, mostly with only their own and the nearest others, and DFT relaxed what the easiest of those left behind. That had no further search, so each value is an upper bound on its reaction's energy in this cell. A lone atom was taken from a modified site. Bonds and moves are net changes, since a like atom can drop into the hole. Only these products were tried.", "from_this_surface": [{"leaves_as": "Si(g)", "its_unpaired_electrons_in_r²SCAN+rVV10": 2, "energy_eV": {"r²SCAN+rVV10": 5.22, "RPBE": 4.63, "rev-vdW-DF2": 4.97, "HSE06": 5.12}, "methods_on_the_sign": "they agree", "bonds_cut": {"Si–Si": 3}, "net_bonds_gained_by_the_rest": {"Si–Si": 1}, "atoms_tried": 6, "largest_move_of_the_rest_Å": 0.59}], "from_the_starting_surface": [{"leaves_as": "Si(g)", "its_unpaired_electrons_in_r²SCAN+rVV10": 2, "energy_eV": {"r²SCAN+rVV10": 5.23, "RPBE": 4.85, "rev-vdW-DF2": 5.2, "HSE06": 5.11}, "methods_on_the_sign": "they agree", "bonds_cut": {"Si–Si": 4}, "atoms_tried": 5, "largest_move_of_the_rest_Å": 0.53}]}, "the_modified_layer": {"about": "All in r²SCAN+rVV10, as means over each group. For the surface's own atoms, two numbers are the values before and after the modification. Bonds are judged by distance. A back bond joins two of the starting surface's atoms, other than H and terminal groups, and counts as broken once it's 25% longer or another atom has gone into it. ICOHP (more negative for a stronger covalent bond, and not a bond energy) and the bond order ICOBI come from our DFT code's own, still provisional projection, and compare only between bonds of the same elements. Bader's charges are left out where their basins are in doubt. Löwdin's depend on the projection, and show only trends.", "added_atoms": [{"atoms": "2 N, bonded to 3 Si, with at least one of those over 0.6 Å above it", "height_over_those_Å": -0.08, "Bader_charge_e": -2.36, "Löwdin_charge_e": -0.96, "N–Si": {"length_Å": 1.755, "range_Å": [1.73, 1.79], "ICOHP_eV": -7.51, "ICOBI": 0.81}}, {"atoms": "2 N, bonded to 3 Si", "height_over_those_Å": 0.48, "Bader_charge_e": -2.35, "Löwdin_charge_e": -0.94, "N–Si": {"length_Å": 1.768, "range_Å": [1.71, 1.8], "ICOHP_eV": -7.39, "ICOBI": 0.81}}], "lowest_and_highest_added_atom_over_the_starting_top_Å": [-2.67, -0.37], "mean_distance_to_the_nearest_like_added_atom_Å": {"N": 2.57}, "the_surface's_atoms": [{"atoms": "4 Si, bonded to 1 N of the added atoms", "rise_Å": 0.1, "Bader_charge_e": [0.0, 0.69], "change_of_Löwdin_charge_e": 0.45, "back_bonds_an_atom": {"before": 4.0, "kept": 2.8, "broken": 1.2}, "kept_back_bonds": {"to": "Si", "length_Å": [2.39, 2.351], "ICOHP_eV": [-5.16, -5.54], "ICOBI": [0.894, 0.915]}}, {"atoms": "2 Si, bonded to 2 N of the added atoms", "rise_Å": -0.09, "Bader_charge_e": [0.11, 1.57], "change_of_Löwdin_charge_e": 0.95, "back_bonds_an_atom": {"before": 3.5, "kept": 2.0, "broken": 1.5}, "kept_back_bonds": {"to": "Si", "length_Å": [2.392, 2.425], "ICOHP_eV": [-4.94, -4.86], "ICOBI": [0.898, 0.795]}}, {"atoms": "1 Si, bonded to 4 N of the added atoms", "rise_Å": 0.4, "Bader_charge_e": [0.05, 3.16], "change_of_Löwdin_charge_e": 1.45, "back_bonds_an_atom": {"before": 4.0, "kept": 0.0, "broken": 4.0}}], "broken_back_bonds_in_the_cell": 8}, "levels_eV": {"about": "The edges are the highest filled and lowest empty levels on the mesh, from the vacuum over the top face. The whole slab's are often states of its untreated back, so the upper half's take only levels with a third or more of their weight above about the starting slab's middle, and can jump by 1 eV or more as a level crosses that share. They are a thin slab's, which may be surface states, and aren't the bulk's ionisation energy or electron affinity.", "edges": {"r²SCAN+rVV10": {"before": {"whole_slab": [-5.07, -4.35], "upper_half": [-5.07, -4.35]}, "after": {"whole_slab": [-4.93, -4.49], "upper_half": [-4.93, -4.49]}}, "HSE06": {"before": {"whole_slab": [-5.21, -4.15], "upper_half": [-5.21, -4.15]}, "after": {"whole_slab": [-5.06, -4.29], "upper_half": [-5.06, -4.29]}}}, "rise_of_the_vacuum_level_over_the_held_atoms'_potential": {"r²SCAN+rVV10": 0.05, "RPBE": 0.04, "rev-vdW-DF2": 0.05, "HSE06": 0.07}}, "other_structures": {"others_that_r²SCAN+rVV10_relaxed_to_within_0.01_to_0.2_eV_a_cell": 6, "some_with_other_sites_or_bonds (which needn't be the next lowest)": [{"r²SCAN+rVV10_energy_above_this_one_eV_a_cell": 0.03, "added_atoms": "2 N bonded to 3 Si; 2 N bonded to 3 Si, with at least one of those over 0.6 Å above it. Broken bonds of the surface's own: 6. New ones: 1."}]}, "structure": {"about": "Relaxed in r²SCAN+rVV10, in Cartesian Å, and without its 36 deepest atoms.", "cell": [[13.315, 0.0, 0.0], [-6.657, 11.531, 0.0], [0.0, 0.0, 29.0]], "added": ["N -4.81 9.61 11.36", "N 5.59 8.68 10.56", "N 8.07 7.26 10.52", "N -5.57 9.90 9.06"], "others": ["Si 2.68 9.74 12.38", "Si -1.73 7.71 11.93", "Si 4.35 3.70 11.74", "Si -3.87 8.14 11.14", "Si 4.59 10.00 11.12", "Si 8.91 3.89 11.02", "Si -1.14 2.05 11.00", "Si 2.37 7.94 10.66", "Si 2.23 11.45 10.54", "Si 2.27 3.68 10.51", "Si 5.40 1.91 10.48", "Si -1.11 5.88 10.46", "Si -0.95 9.53 10.43", "Si 5.42 5.38 10.40", "Si 7.28 8.80 10.32", "Si -4.62 10.94 10.16", "Si 7.77 2.01 10.02", "Si 1.23 5.85 10.02", "Si 0.98 1.68 9.96", "Si 7.73 5.62 9.94", "Si 11.04 3.86 9.93", "Si -2.29 11.38 9.82", "Si 4.51 7.46 9.82", "Si 11.10 0.35 9.79", "Si 1.21 9.62 9.56", "Si -2.08 7.80 9.46", "Si 4.30 3.63 9.32", "Si 7.78 1.90 7.58", "Si 1.13 5.77 7.57", "Si 1.09 1.89 7.54", "Si -2.20 3.85 7.54", "Si 7.74 5.76 7.53", "Si 11.10 0.00 7.45", "Si 4.48 7.66 7.45", "Si -2.18 11.51 7.44", "Si -5.59 9.70 7.34", "Si 1.08 9.59 7.27", "Si -2.29 7.66 7.17", "Si 4.43 3.82 7.06", "Si 0.01 3.84 6.71", "Si 9.98 1.94 6.68", "Si 3.35 9.60 6.64", "Si 6.68 7.69 6.64", "Si 6.73 3.82 6.64", "Si 9.93 5.68 6.64", "Si 6.68 0.04 6.63", "Si 3.30 5.81 6.62", "Si 0.00 7.63 6.62", "Si 3.27 1.84 6.62", "Si -3.36 9.65 6.59", "Si 13.28 0.06 6.59"]}, "run_times": ["r²SCAN+rVV10 relaxation of the starting surface in our DFT code, with other functionals' single points (87 atoms): 509 s on 16 vCPUs (AMD EPYC).", "r²SCAN+rVV10 relaxations of a gas in our DFT code, with other functionals' single points, 5 runs (1 to 4 atoms): 29 to 470 s each on 8 vCPUs (AMD EPYC, Intel Xeon).", "relaxations with the treatment undone, on the learned potential PET-MAD-S (1.6): 46 s on 16 vCPUs (AMD EPYC 9755).", "r²SCAN+rVV10 relaxations of the surfaces that products leave behind, in our DFT code, with other functionals' single points, 2 runs (86 to 90 atoms): 1,273 to 4,575 s each on 16 vCPUs (AMD EPYC, Intel Xeon 6975P-C).", "HSE06 single points in our DFT code, from r²SCAN+rVV10's states, 2 runs (87 to 91 atoms): 68 to 69 s each on one H100.", "basin hopping on the learned potentials PET-MAD-XS and PET-MAD-S (1.6), 2 runs (91 atoms): 723 to 857 s each on 16 vCPUs (AMD EPYC, Intel Xeon).", "random changes to structures, with no calculation: 5 s on 4 vCPUs (Intel Xeon).", "relaxations with a learned potential, and not DFT (91 atoms): 22 s on one shared H100.", "r²SCAN+rVV10 relaxations of a coverage's candidates in our DFT code, with other functionals' single points (91 atoms): 11,733 s on 16 vCPUs (Intel Xeon)."]}